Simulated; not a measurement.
{"formula": "SrSnTeO6", "space_group": "P312", "property": "point defect", "of": {"defect": "O vacancy"}, "method": {"name": "DD-RSH-CAM supercell at one k-point, with the atoms held where r²SCAN left them after a search in PBEsol, and corrected for its size", "program": "VASP 6.6.1, with our DFT code for the band gap and the permittivities, and pydefect 0.10.1 for the correction", "known_error": "Seven anion vacancies' levels were 0.2 eV from measured ones on average."}, "notes": ["Charges from +2 to 0 were calculated, in a supercell of 72 atoms whose images lie 10.6 Å apart. There, at one mean-value k-point, away from Γ, VASP relaxed six defect structures with PBEsol, and then, with r²SCAN, the best at each charge that the defect held. A relaxation stops, often at its first step in the second functional, once it is predicted to gain under 4 meV more in the first or 8 meV in the second, and that gain is counted. One that runs out of steps may have up to 50 meV left. The size correction (after Kumagai and Oba) uses a static permittivity of 7.1 to 9.5 by axis.", "VASP then ran DD-RSH-CAM on three of the defect's structures and on the perfect cell, with the atoms held. Those are the states that were stable in r²SCAN or might become so, and the hybrid hasn't tested any other charge. The valence-band top is the perfect cell's highest level, moved by r²SCAN's step from its k-point to the true top, and the gap of 6.6 eV is DD-RSH-CAM's by our DFT code. These values leave out spin–orbit coupling, which hardly changes the ground state's gap. DD-RSH-CAM's share of exact exchange falls from 100% at short range to 31% at long range, which is the inverse of the crystal's electronic permittivity, and is half way between at 0.3 Å.", "In our tests on nine oxides of Zn, Cd or main-group metals, DD-RSH-CAM's gap was always wider than the measured one, by 0.7 eV on average. So this gap may be too wide, and levels may lie nearer one edge or both than is given.", "The remaining notes are on the crystal's structure and ground state.", "The gap in r²SCAN is typically 20 to 30% too narrow, by our tests."], "caution": "Some of these results are doubtful; see the notes after them.", "structure": {"cell": {"a": 5.319, "c": 5.368}, "sites": [["Sr", "1a", 0, 0, 0], ["Sn", "1d", "1/3", "2/3", 0.5], ["Te", "1f", "2/3", "1/3", 0.5], ["O", "6l", 0.3847, 0.0186, 0.705]], "relaxed_in": "r²SCAN", "starting_structure": "a calculated one, made by putting other elements into a structure from the Materials Project or the Crystallography Open Database and relaxing it with the learned potential PET-OMat"}, "values": {"host_band_gap_eV": 6.64, "stable_charges": [2, 1, 0], "further_charges_may_be_stable": true, "transition_levels": [{"charges": "+2/+1", "above_valence_band_eV": 3.55, "below_conduction_band_eV": 3.09}, {"charges": "+1/0", "above_valence_band_eV": 3.91, "below_conduction_band_eV": 2.73}]}, "ground_state": {"method": "r²SCAN", "program": "our DFT code", "energy_above_hull_meV_per_atom": 0, "magnetic_order": "none"}, "notes_on_the_results": {"notes": ["As the Fermi level rises through the gap, the defect's charge goes from +2 to +1, then 0. (+2/+1) lies 3.55 eV above the valence-band top and 3.09 eV below the conduction-band bottom. (+1/0) lies 3.91 eV above the valence-band top and 2.73 eV below the conduction-band bottom. No negative state was found to be stable in the gap.", "Counting from the valence-band top, the study from r²SCAN's energies, in HSE06's gap of 4.6 eV, has (+2/+1) at 1.94 eV; (+1/0) at 2.35 eV. That puts (+2/+1) 2.65 eV and (+1/0) 2.24 eV below HSE06's conduction-band bottom.", "At a charge of +2, its nearest Te (at first 1.94 Å away) moves about 0.3 Å outwards, and its nearest Sn (at first 2.07 Å away) moves about 0.3 Å outwards. At a charge of +1, with one unpaired electron and 93% of the atoms' spin on four O and one Te, its nearest Te (at first 1.94 Å away) moves about 0.05 Å outwards, and its nearest Sn (at first 2.07 Å away) moves about 0.3 Å outwards. At a charge of 0, its nearest Te (at first 1.94 Å away) moves about 0.2 Å inwards, and its nearest Sn (at first 2.07 Å away) moves about 0.2 Å outwards.", "At a charge of 0, DD-RSH-CAM leaves a force of 1.4 eV/Å, net of any in the perfect cell, on an atom, so that state might gain up to some tenths of an eV by relaxing.", "No run was made at a negative charge, since the search stops where PBEsol shows no level of the defect's own for more electrons, so such a state isn't ruled out."]}, "run_times": {"this_property": ["Our DFT code, r²SCAN DFPT permittivity and Born charges with their ground state (9 atoms, 81 k-points, further k-points of its own for the field's response): 18 s on 4 vCPUs (AMD EPYC 9R45).", "Our DFT code, RPA@r²SCAN dielectric matrix at one q-point with its ground state (9 atoms, 3 k-points, 1,180 empty bands, 150 eV screening cutoff): 15 s on 16 vCPUs (Intel Xeon).", "Our DFT code, DD-RSH-CAM single point (9 atoms, 4×4×4 k-mesh): 12 s on 16 vCPUs (AMD EPYC).", "Our DFT code, DD-RSH-CAM's screened stand-in single point with band energies (9 atoms, 4×4×4 k-mesh, bands at 1 k-point): 23 s on 16 vCPUs (Intel Xeon).", "Our DFT code, r²SCAN single point (9 atoms, 81 k-points): 8 s on 4 vCPUs (AMD EPYC).", "Our DFT code, HSE06 single point with band energies (9 atoms, 4×4×4 k-mesh, bands at 1 k-point): 14 s on 16 vCPUs (Intel Xeon).", "Our DFT code, r²SCAN single point with band energies (9 atoms, 6×6×6 k-mesh, bands at 4 k-points): 16 s on 4 vCPUs (Intel Xeon Platinum 8259CL).", "Our DFT code, r²SCAN DFPT Γ-point phonons, permittivity and Born charges with their ground state (9 atoms, 81 k-points, further k-points of its own for the field's response): 53 s on 4 vCPUs (Intel Xeon 6975P-C).", "pydefect, finite-size charge corrections, 8 runs: 2 to 3 s each on 4 vCPUs, summing to 17 s.", "Its runs, timed or not, include those on the perfect crystal, and the semilocal search for the defect's structures."]}}